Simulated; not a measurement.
{"material": "amorphous SiO₂/largely crystalline HfO₂ with an oxide layer of 75% Be and 25% Th", "family": "dipole layers between amorphous silica and largely crystalline hafnia", "design": {"dopant": "Be", "codopant": "Th", "share": 25}, "added_cations_1e14_per_cm2": {"Be": 5.44, "Th": 1.81}, "method": "Learned potentials made this structure. NEP89 quenched the two films, and PET-MAD relaxed them, and then, with every mass set to 25 u, melted the middle of the stack at 5000 K, held it at 3200 K for 4.5 ps, cooled it to 1400 K in 9 ps and then to 100 K, and relaxed it. r²SCAN at 500 eV (PAW, Γ point, dipole correction) then relaxed it for up to 12 steps, towards 0.12 eV/Å. Atoms tagged 0 stayed where the potentials put them, and those tagged 2 moved as one body. The undoped stacks' and crystalline oxides' values were calculated beforehand in the DFT code, with the same PAW files. A threshold shift is the vacuum step of a blank, which is the same stack with a layer of HfO₂, less this stack's.", "check_against_measurements": "This method missed its check: for six elements, differences between mean shifts were 0.32 V off, where 0.25 was allowed and predicting no change gives 0.44. That supports a large change's direction, and not its size. The other quantities are unchecked. No measured shift was compared for Be. No measured shift was compared for Th.", "limits": "There is no silicon channel, gate metal or fixed charge, and the layer was put at the interface by hand. The potentials have no explicit long-range electrostatics. PET-MAD's energies favour large dipoles more than r²SCAN's do, so it probably exaggerates differences between layers. The slab's free faces can set its gap. The melt's height is fixed by an assumed volume for each oxide, which the added thickness mostly repeats.", "note": "This is one small glass. Its step scatters from glass to glass by 0.6 to 1.2 V, depending on the layer, so only the mean of many is a prediction. A state's shares are as the DFT code divides it among the atoms, and another division would give other shares.", "zero_of_the_shifts": "The blank only adds HfO₂ to HfO₂, which should shift nothing, yet its vacuum step lies 0.26 ± 0.05 V from that of the stack with no layer, for an unknown cause. So the zero of these shifts is unsure by about that much, and those from the blank were mostly more negative than the measured ones. This layer's mean shift is negative from the blank and positive from the stack with no layer, so the calculation doesn't show which way it moves a threshold.", "threshold_shift_of_all_cells_V": {"mean": -0.109, "standard_error": 0.065, "cells": 127, "mean_from_the_stack_with_no_layer": 0.157}, "r2SCAN": {"vacuum_step_hafnia_less_silica_eV": -0.766, "slab_gap_eV": 4.295, "highest_filled_state_shares": {"O": 0.95, "Si": 0.0, "Hf": 0.04, "Be": 0.0, "Th": 0.0}, "lowest_empty_state_shares": {"O": 0.33, "Si": 0.03, "Hf": 0.04, "Be": 0.03, "Th": 0.58}, "threshold_shift_V": -0.851, "largest_force_left_eV_per_angstrom": 0.099, "dopants": {"Be": {"effective_coordination_number": 3.35, "oxygen_bond_angstrom": 1.591, "share_of_its_oxygens_on_Si": 0.22, "share_of_its_oxygens_on_Hf": 0.78}, "Th": {"effective_coordination_number": 4.3, "oxygen_bond_angstrom": 2.271, "share_of_its_oxygens_on_Si": 0.64, "share_of_its_oxygens_on_Hf": 0.64}}, "Si_O_Si_bridges": 42, "oxygens_on_one_Si": 12, "O_O_bonds": 0}, "structure_from_the_learned_potentials": {"cell_angstrom": [10.5, 10.5, 28.0], "elements": "O O O O Si O Si O O O O O Si O O Si Si Si O Si Si O O O Si O Si O O Si O O O Si O O O O O Si Si O O Si O O O O O Si Si O O O O O O Si Si O Si O O O Si Si O O Si O O Si O O Hf Hf O O O O O O O O O Hf Hf O Hf O Hf Hf Hf Hf O O Hf O Hf O O O O O O O O Hf Hf O Hf Hf Hf O O O Hf O O O O O O Hf O Hf O O O O O O Hf Hf O O O Hf O O O O Hf Hf Be O Be O Be Th Be O O Be O O O Th O O Be O", "tags": "101100001101111010111001000011101101111100010001011101000000111001010010112112121122211212111222212212111212222211222221211211111212212111122212111111111111111111", "positions_angstrom": [[3.504, 8.695, 9.957], [8.443, 6.073, 7.801], [7.104, 4.428, 12.79], [5.061, 10.494, 11.392], [9.724, 2.888, 8.283], [2.887, 0.908, 7.987], [4.263, 3.494, 6.955], [10.034, 6.24, 5.791], [0.545, 8.778, 10.242], [10.467, 7.141, 12.379], [4.219, 4.968, 6.288], [9.571, 6.522, 10.185], [3.71, 1.758, 9.104], [4.477, 6.447, 10.606], [7.601, 4.107, 16.476], [7.697, 0.242, 5.812], [2.245, 1.386, 11.86], [8.454, 5.959, 6.168], [6.688, 2.187, 11.037], [8.832, 0.069, 13.472], [4.863, 6.843, 12.132], [3.634, 6.554, 8.15], [2.22, 6.694, 5.985], [8.018, 9.137, 13.787], [1.938, 1.7, 6.901], [7.77, 4.581, 5.578], [6.352, 8.117, 6.072], [4.83, 7.526, 5.928], [7.688, 4.634, 10.142], [6.09, 0.782, 10.397], [0.714, 1.765, 11.591], [3.028, 2.708, 6.199], [8.906, 8.761, 8.829], [8.85, 5.428, 9.254], [8.655, 2.882, 7.095], [9.41, 1.836, 9.535], [6.429, 7.178, 12.191], [4.065, 8.341, 12.543], [2.5, 10.281, 11.905], [9.661, 1.736, 11.15], [7.491, 9.409, 8.455], [9.236, 10.458, 5.369], [0.541, 7.594, 7.886], [0.414, 7.221, 10.852], [6.641, 9.567, 5.34], [3.904, 3.24, 8.547], [10.012, 4.357, 8.917], [7.024, 10.08, 9.859], [6.643, 8.289, 7.655], [3.307, 7.054, 9.68], [7.518, 3.596, 11.463], [3.08, 1.912, 10.577], [7.672, 0.173, 7.446], [0.415, 7.938, 14.924], [0.144, 10.117, 7.654], [0.609, 8.67, 5.485], [5.844, 3.1, 6.784], [0.024, 8.908, 8.734], [0.727, 7.261, 6.286], [7.322, 1.73, 5.26], [0.606, 6.387, 15.206], [10.163, 3.36, 17.119], [1.852, 6.605, 10.313], [1.306, 0.767, 5.729], [0.179, 10.134, 6.023], [3.796, 9.473, 11.363], [0.671, 2.4, 7.702], [9.041, 3.085, 11.796], [3.73, 6.478, 6.552], [7.495, 7.1, 5.526], [5.186, 1.138, 9.118], [7.357, 3.101, 6.167], [10.328, 0.175, 14.083], [2.365, 5.185, 18.987], [7.539, 7.1, 22.312], [1.245, 3.48, 18.627], [10.24, 9.955, 17.097], [8.686, 1.85, 22.74], [5.798, 10.368, 16.75], [9.013, 3.601, 20.927], [10.218, 1.84, 19.079], [5.26, 8.415, 14.997], [3.436, 5.346, 22.737], [1.039, 3.597, 20.734], [1.0, 8.849, 22.692], [1.104, 0.209, 18.621], [0.944, 9.798, 15.487], [8.688, 8.848, 22.74], [6.369, 10.211, 14.842], [6.287, 3.602, 20.727], [6.502, 0.295, 18.639], [6.454, 3.627, 18.484], [1.267, 6.889, 18.657], [7.539, 3.6, 22.313], [3.442, 8.854, 22.736], [6.246, 8.851, 22.681], [4.878, 8.852, 21.206], [2.237, 1.833, 18.785], [10.13, 8.85, 21.218], [3.441, 1.85, 22.736], [9.74, 5.5, 14.937], [3.758, 3.6, 20.919], [0.062, 8.66, 19.1], [3.03, 7.159, 17.556], [4.665, 0.177, 13.991], [3.762, 7.101, 20.927], [2.367, 3.87, 16.805], [4.878, 1.852, 21.206], [7.542, 0.099, 22.313], [0.997, 1.852, 22.694], [10.13, 1.851, 21.219], [2.292, 3.599, 22.317], [9.082, 5.351, 17.216], [5.181, 3.781, 16.962], [9.011, 7.103, 20.921], [6.242, 5.351, 22.684], [2.292, 7.1, 22.317], [6.288, 7.099, 20.725], [1.041, 7.103, 20.733], [1.496, 1.237, 16.025], [3.762, 0.103, 20.92], [5.077, 5.219, 19.098], [5.224, 8.983, 18.98], [2.296, 0.1, 22.318], [4.192, 5.785, 13.087], [6.952, 7.37, 18.662], [7.757, 1.029, 14.251], [0.596, 6.218, 16.848], [5.338, 1.893, 19.105], [0.994, 5.354, 22.685], [7.635, 5.368, 18.703], [8.684, 5.353, 22.736], [4.875, 5.35, 21.208], [6.078, 4.267, 15.121], [6.246, 1.853, 22.68], [6.898, 6.237, 14.883], [10.31, 5.36, 19.037], [3.843, 5.252, 17.532], [4.454, 5.72, 15.522], [9.014, 0.1, 20.927], [1.04, 0.099, 20.737], [6.289, 0.099, 20.727], [4.158, 8.809, 17.087], [10.126, 5.353, 21.212], [9.238, 2.289, 17.978], [2.704, 2.03, 13.3], [5.667, 6.962, 15.549], [2.914, 9.187, 15.301], [4.026, 9.143, 14.195], [8.293, 6.69, 13.221], [4.199, 1.686, 13.877], [7.889, 9.26, 18.661], [5.679, 7.207, 17.15], [9.324, 8.831, 17.977], [8.699, 7.342, 17.456], [2.56, 9.649, 17.909], [8.964, 0.447, 11.873], [1.252, 3.074, 15.154], [1.872, 5.544, 14.586], [7.759, 1.93, 18.183], [3.417, 5.745, 14.353], [5.065, 2.779, 14.393]]}, "structure_after_r2SCAN": {"cell_angstrom": [10.5, 10.5, 28.0], "elements": "O O O O Si O Si O O O O O Si O O Si Si Si O Si Si O O O Si O Si O O Si O O O Si O O O O O Si Si O O Si O O O O O Si Si O O O O O O Si Si O Si O O O Si Si O O Si O O Si O O Hf Hf O O O O O O O O O Hf Hf O Hf O Hf Hf Hf Hf O O Hf O Hf O O O O O O O O Hf Hf O Hf Hf Hf O O O Hf O O O O O O Hf O Hf O O O O O O Hf Hf O O O Hf O O O O Hf Hf Be O Be O Be Th Be O O Be O O O Th O O Be O", "tags": "101100001101111010111001000011101101111100010001011101000000111001010010112112121122211212111222212212111212222211222221211211111212212111122212111111111111111111", "positions_angstrom": [[3.592, 8.688, 9.917], [8.443, 6.073, 7.801], [7.241, 4.27, 12.781], [5.076, 10.53, 11.355], [9.724, 2.888, 8.283], [2.887, 0.908, 7.987], [4.263, 3.494, 6.955], [10.034, 6.24, 5.791], [0.599, 8.755, 10.216], [10.696, 7.063, 12.33], [4.219, 4.968, 6.288], [9.633, 6.506, 10.193], [3.752, 1.74, 9.073], [4.67, 6.459, 10.464], [8.025, 3.761, 16.222], [7.697, 0.242, 5.812], [2.357, 1.264, 11.833], [8.454, 5.959, 6.168], [6.767, 2.149, 10.968], [9.115, -0.112, 13.353], [5.102, 6.768, 11.996], [3.634, 6.554, 8.15], [2.22, 6.694, 5.985], [8.333, 8.942, 13.623], [1.938, 1.7, 6.901], [7.77, 4.581, 5.578], [6.352, 8.117, 6.072], [4.83, 7.526, 5.928], [7.737, 4.621, 10.15], [6.116, 0.776, 10.35], [0.834, 1.728, 11.604], [3.028, 2.708, 6.199], [8.909, 8.758, 8.836], [8.871, 5.441, 9.252], [8.655, 2.882, 7.095], [9.474, 1.798, 9.505], [6.669, 7.058, 12.068], [4.29, 8.254, 12.451], [2.562, 10.15, 11.88], [9.789, 1.678, 11.105], [7.491, 9.409, 8.455], [9.236, 10.458, 5.369], [0.541, 7.594, 7.886], [0.537, 7.187, 10.794], [6.641, 9.567, 5.34], [3.904, 3.24, 8.547], [10.012, 4.357, 8.917], [7.029, 10.045, 9.864], [6.643, 8.289, 7.655], [3.413, 7.054, 9.663], [7.615, 3.515, 11.412], [3.15, 1.83, 10.551], [7.672, 0.173, 7.446], [0.791, 7.636, 14.768], [0.144, 10.117, 7.654], [0.609, 8.67, 5.485], [5.844, 3.1, 6.784], [0.024, 8.908, 8.734], [0.727, 7.261, 6.286], [7.322, 1.73, 5.26], [0.967, 6.076, 15.011], [10.553, 3.036, 16.944], [1.967, 6.58, 10.273], [1.306, 0.767, 5.729], [0.179, 10.134, 6.023], [3.899, 9.41, 11.34], [0.671, 2.4, 7.702], [9.143, 3.018, 11.73], [3.73, 6.478, 6.552], [7.495, 7.1, 5.526], [5.236, 1.137, 9.054], [7.357, 3.101, 6.167], [10.635, -0.035, 13.89], [2.825, 4.854, 18.782], [8.032, 6.742, 22.099], [1.705, 3.153, 18.435], [10.674, 9.558, 16.889], [9.18, 1.492, 22.527], [6.178, 10.048, 16.612], [9.506, 3.243, 20.714], [10.683, 1.492, 18.865], [5.599, 8.139, 14.833], [3.93, 4.988, 22.524], [1.532, 3.239, 20.521], [1.493, 8.491, 22.48], [1.589, -0.109, 18.393], [1.278, 9.513, 15.245], [9.181, 8.49, 22.527], [6.665, 9.969, 14.711], [6.781, 3.244, 20.514], [6.99, -0.05, 18.453], [6.874, 3.272, 18.256], [1.699, 6.551, 18.441], [8.032, 3.242, 22.1], [3.936, 8.495, 22.523], [6.74, 8.493, 22.468], [5.372, 8.494, 20.994], [2.707, 1.514, 18.589], [10.624, 8.492, 21.005], [3.935, 1.492, 22.523], [10.096, 5.211, 14.715], [4.251, 3.242, 20.706], [0.492, 8.288, 18.884], [3.413, 6.807, 17.292], [4.933, -0.054, 13.934], [4.256, 6.742, 20.714], [2.771, 3.536, 16.602], [5.371, 1.494, 20.994], [8.035, -0.259, 22.1], [1.491, 1.493, 22.482], [10.623, 1.493, 21.006], [2.785, 3.24, 22.104], [9.48, 5.016, 17.005], [5.594, 3.443, 16.743], [9.504, 6.745, 20.709], [6.735, 4.993, 22.471], [2.785, 6.742, 22.105], [6.782, 6.74, 20.512], [1.534, 6.745, 20.52], [1.806, 0.902, 15.968], [4.255, -0.255, 20.707], [5.524, 4.853, 18.884], [5.725, 8.598, 18.802], [2.79, -0.258, 22.106], [4.401, 5.667, 12.863], [7.378, 7.029, 18.447], [8.079, 0.814, 14.209], [0.983, 5.864, 16.64], [5.812, 1.545, 18.895], [1.488, 4.996, 22.472], [8.063, 5.019, 18.48], [9.178, 4.995, 22.524], [5.369, 4.992, 20.996], [6.482, 3.977, 14.896], [6.739, 1.495, 22.467], [7.29, 6.002, 14.789], [10.767, 5.011, 18.83], [4.278, 4.915, 17.322], [4.846, 5.394, 15.284], [9.508, -0.258, 20.714], [1.534, -0.259, 20.525], [6.783, -0.259, 20.514], [4.563, 8.462, 16.972], [10.619, 4.995, 21.0], [9.69, 1.938, 17.786], [2.953, 1.832, 13.245], [6.007, 6.661, 15.375], [3.244, 8.93, 15.228], [4.342, 8.909, 14.12], [8.561, 6.541, 13.119], [4.49, 1.448, 13.751], [8.35, 8.91, 18.452], [6.038, 6.842, 16.975], [9.768, 8.461, 17.779], [9.105, 7.004, 17.224], [3.085, 9.25, 17.984], [9.132, 0.349, 11.774], [1.509, 2.773, 15.053], [2.223, 5.225, 14.4], [8.217, 1.582, 17.964], [3.754, 5.449, 14.172], [5.423, 2.525, 14.146]]}, "run_times": ["melt and quench of 2 cells with the learned potential PET-MAD, 64 runs (162 atoms): 2,350 to 7,315 s each on 4 vCPUs (AMD EPYC, Intel Xeon).", "r²SCAN relaxation, 128 runs (162 atoms): 141 to 1,270 s each on 16 vCPUs (AMD EPYC, Intel Xeon).", "HSE06 single point, 4 runs (162 atoms): 645 to 1,052 s each on 16 vCPUs (AMD EPYC, Intel Xeon)."]}